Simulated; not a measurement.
{"formula": "SrCa3Pd", "space_group": "Pm", "property": "relaxed structure and formation energy", "method": {"name": "r²SCAN", "program": "dft", "known_error": "On alloys and other crystals with few anions or none in our tests, it missed measured formation enthalpies by 0.05 eV per atom and volumes by 1.5% on average. Its competing phases and elements may have used any of our builds. Put on one zero, their energies agreed within 0.13 meV per atom in nine of ten, but about one magnetic run in fifty ended in another state."}, "notes": ["A learned potential took the relaxation's first steps, and DFT finished it. No distortion of lower symmetry was looked for, except any that an order of spins or orbitals brings, so the crystal may be unstable against one.", "The hull is built from a list of measured and predicted phases of these elements, in the same method. Most of those were relaxed by a learned potential and then loosely by DFT, which in a few left the potential's cell as it was.", "In our tests the cohesive energies of 22 transition metals missed by 0.4 eV per atom on average, and a compound carries its elements' errors in proportion.", "The states at the Fermi level are averaged over about 0.1 eV.", "A label such as Sr1 counts that element's sites, in the structure's order.", "The formation energy is relative to fcc Sr (ferromagnetic in r²SCAN, unlike the real metal; the moments lower that metal by about 8 meV per Sr atom), fcc Ca and fcc Pd (ferromagnetic in r²SCAN, unlike the real metal; the moments lower that metal by about 10 meV per Pd atom).", "Our list of phases has no other structure of this formula, so none was compared."], "values": {"formation_energy_eV_per_atom": -0.293, "energy_above_hull_meV_per_atom": 49, "cohesive_energy_eV_per_atom": 2.72, "band_gap_eV": 0.0, "states_at_fermi_level_per_eV_per_atom": 0.74, "unenhanced_sommerfeld_coefficient_mJ_per_K2_per_mol_of_atoms": 1.74, "density_g_per_cm3": 2.85, "volume_Å3_per_atom": 36.62, "magnetic_order": "none", "dimensions_of_bonding": 3, "is_polar": true, "nearest_neighbours_Å": {"Ca–Pd": 2.92, "Sr–Pd": 3.11, "Ca–Ca": 3.62}, "neighbours": {"Sr1": "3 Pd (2 at 3.11 and 1 at 3.30 Å), 7 Ca at 3.70 to 4.05 Å and 3 Sr (1 at 3.79 and 2 at 4.01 Å)", "Sr2": "2 Pd at 3.17 Å (79° apart), 3 Sr (1 at 3.79 and 2 at 4.01 Å) and 6 Ca (1 at 3.82, 1 at 3.92 and 4 at 4.10 Å)", "Ca1": "10 Ca at 3.87 to 4.33 Å, 2 Sr at 3.92 and 4.02 Å and 1 Pd at 4.01 Å", "Ca2": "2 Pd at 2.92 Å (87° apart), 1 Sr at 3.82 Å and 10 Ca at 3.92 to 4.06 Å", "Ca3": "8 Ca at 3.87 to 4.01 Å and 4 Sr (2 at 4.05 and 2 at 4.10 Å)", "Ca4": "2 Pd at 2.99 Å (84° apart) and 9 Ca at 3.62 to 4.06 Å", "Ca5": "3 Pd (2 at 2.99 and 1 at 3.15 Å), 8 Ca at 3.69 to 4.01 Å and 2 Sr at 3.70 Å", "Ca6": "2 Pd at 3.00 Å (84° apart), 8 Ca at 3.62 to 4.33 Å and 4 Sr (2 at 3.94 and 2 at 4.10 Å) [1 more Pd at 4.21 Å]", "Pd1": "7 Ca (4 at 2.99, 2 at 3.00 and 1 at 4.01 Å), 1 Sr at 3.30 Å and 2 Pd at 4.01 Å", "Pd2": "3 Ca (2 at 2.92 and 1 at 3.15 Å) and 4 Sr (2 at 3.11 and 2 at 3.17 Å)"}, "lowest_mixture_of_other_formulas": [{"formula": "Ca5Pd2", "space_group": "C2/c", "share_of_atoms": 0.7, "formation_energy_eV_per_atom": -0.484, "structure_is_from": "the Materials Project"}, {"formula": "Sr2Ca", "space_group": "P-3m1", "share_of_atoms": 0.3, "formation_energy_eV_per_atom": -0.01, "structure_is_from": "our own calculations"}], "energy_above_that_mixture_meV_per_atom": 49}, "structure": {"cell": {"a": 9.585, "b": 4.014, "c": 9.759, "beta": 102.75}, "sites": [["Sr", "1a", 0, 0, 0], ["Sr", "1a", 0.1397, 0, 0.3947], ["Ca", "1a", 0.322, 0, 0.796], ["Ca", "1a", 0.7309, 0, 0.2949], ["Ca", "1b", 0.3692, 0.5, 0.1514], ["Ca", "1b", 0.5297, 0.5, 0.5569], ["Ca", "1b", 0.6681, 0.5, 0.9414], ["Ca", "1b", 0.9166, 0.5, 0.644], ["Pd", "1a", 0.7212, 0, 0.7316], ["Pd", "1b", 0.9174, 0.5, 0.2126]], "relaxed_in": "r²SCAN", "before_relaxation": {"source": "a calculated one from the Alexandria database", "space_group": "Pm", "cell": {"a": 9.513, "b": 4.044, "c": 9.597, "beta": 101.84}, "sites": [["Sr", "1a", 0, 0, 0], ["Sr", "1a", 0.143, 0, 0.3999], ["Ca", "1a", 0.3288, 0, 0.8004], ["Ca", "1a", 0.7257, 0, 0.3012], ["Ca", "1b", 0.3644, 0.5, 0.1523], ["Ca", "1b", 0.5255, 0.5, 0.5567], ["Ca", "1b", 0.6688, 0.5, 0.9461], ["Ca", "1b", 0.918, 0.5, 0.6411], ["Pd", "1a", 0.7178, 0, 0.7283], ["Pd", "1b", 0.9191, 0.5, 0.2222]]}}, "notes_on_the_results": {"notes": ["The relaxation ended with a net 0.18 μB in its cell of 10 atoms, which counts as only a trace, so the final run had no spin."]}, "run_times": {"relaxation_and_ground_state": ["The learned potential PET-MAD, first guess at the structure, which DFT may not use (10 atoms): 9 s on 4 vCPUs (AMD EPYC).", "r²SCAN single point, 2 runs (10 atoms): 24 s (90 k-points, light settings) and 3.0 min (24 k-points, spin-polarised) on 4 vCPUs (Intel Xeon).", "r²SCAN single point (10 atoms, 90 k-points, spin-polarised, light settings): 79 s on 16 vCPUs (Intel Xeon).", "r²SCAN relaxation, 2 runs (10 atoms): 27 s (240 k-points, 4 steps) and 3.4 min (100 k-points, spin-polarised, 5 steps) on 16 vCPUs (Intel Xeon).", "r²SCAN single point with band energies (10 atoms, 120 k-points, bands at 198 k-points): 34 s on 16 vCPUs (Intel Xeon).", "Together these used 1.8 vCPU-hours."]}}